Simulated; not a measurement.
{"formula": "InP", "space_group": "P6_3mc", "property": "Seebeck coefficient against doping and temperature", "of": {"carriers": "holes"}, "method": {"name": "Boltzmann equation at a constant relaxation time, on HSE06's bands with spin–orbit coupling, as our own script fitted them to its levels and r²SCAN's", "program": "The DFT code and BoltzTraP2 26.3.1"}, "notes": ["BoltzTraP2 interpolated the bands from 87 k-points that symmetry leaves distinct, and misses further points near the edges by about 2 meV.", "Each mass is that of one parabolic band with as many holes and the same conductivity or Seebeck coefficient.", "The values without an axis are for grains of all orientations side by side.", "While one sign of carrier conducts, the coefficient depends on how the relaxation time changes with energy, and not on its length. The second set of values has scattering in proportion to the density of states, which in doped crystals missed measurements by more, nearly always falling short, and sometimes had the wrong sign.", "Doping only moves the Fermi level in the static crystal's bands, which is crude at 10²¹ per cm³. Phonon drag and polarons are left out, and whether the crystal can be so doped or so heated isn't calculated.", "The remaining notes are on the crystal's structure and ground state.", "The gap in r²SCAN+rVV10 is typically 20 to 30% too narrow, by our tests."], "caution": "Some of these results are doubtful; see the notes after them.", "structure": {"cell": {"a": 4.155, "c": 6.82}, "sites": [["In", "2b", "1/3", "2/3", 0], ["P", "2b", "1/3", "2/3", 0.3745]], "relaxed_in": "r²SCAN+rVV10", "starting_structure": "a calculated one from the Open Quantum Materials Database"}, "values": {"net_doping_per_cm3": [1e+18, 1e+19, 1e+20, 1e+21], "seebeck_coefficient_microvolt_per_K": {"300 K": [470, 283, 127, 42], "600 K": [591, 394, 211, 81], "900 K": [658, 460, 270, 114]}, "seebeck_coefficient_with_scattering_by_density_of_states_microvolt_per_K": {"300 K": [356, 182, 78, 24], "600 K": [497, 305, 142, 48], "900 K": [571, 376, 195, 71]}, "seebeck_coefficient_by_axis_microvolt_per_K": {"a": {"300 K": [463, 278, 124, 42], "600 K": [585, 389, 206, 79], "900 K": [652, 455, 264, 112]}, "c": {"300 K": [490, 298, 134, 44], "600 K": [605, 408, 223, 85], "900 K": [671, 473, 281, 118]}}, "conductivity_over_relaxation_time_1e18_per_ohm_m_s": {"300 K": [0.04, 0.39, 3.7, 36], "600 K": [0.037, 0.37, 3.7, 36], "900 K": [0.036, 0.36, 3.6, 35]}, "conductivity_over_relaxation_time_by_axis_1e18_per_ohm_m_s": {"a": {"300 K": [0.045, 0.43, 4.1, 36], "600 K": [0.04, 0.4, 3.9, 36], "900 K": [0.039, 0.38, 3.8, 36]}, "c": {"300 K": [0.029, 0.29, 3.0, 34], "600 K": [0.031, 0.31, 3.2, 35], "900 K": [0.032, 0.32, 3.3, 35]}}, "undoped_seebeck_coefficient_microvolt_per_K": {"900 K": -614}, "undoped_seebeck_coefficient_with_scattering_by_density_of_states_microvolt_per_K": {"900 K": -812}, "undoped_seebeck_coefficient_by_axis_microvolt_per_K": {"a": {"900 K": -581}, "c": {"900 K": -669}}, "undoped_conductivity_over_relaxation_time_1e18_per_ohm_m_s": {"900 K": 0.0005}, "undoped_conductivity_over_relaxation_time_by_axis_1e18_per_ohm_m_s": {"a": {"900 K": 0.00048}, "c": {"900 K": 0.00056}}, "undoped_carriers_of_each_sign_per_cm3": {"900 K": 1800000000000000.0}, "fermi_level_below_the_valence_band_top_eV": {"300 K": [-0.07, 0.0, 0.09, 0.33], "600 K": [-0.2, -0.08, 0.06, 0.32], "900 K": [-0.37, -0.19, 0.01, 0.3]}, "conductivity_mass_in_electron_masses": {"300 K": [0.71, 0.73, 0.76, 0.79], "600 K": [0.76, 0.76, 0.77, 0.79], "900 K": [0.77, 0.77, 0.78, 0.8]}, "seebeck_mass_in_electron_masses": {"300 K": [0.83, 0.89, 1.0, 1.4], "600 K": [1.1, 1.1, 1.1, 1.4], "900 K": [1.2, 1.2, 1.2, 1.4]}, "highest_power_factor_over_relaxation_time_1e10_W_per_m_K2_s": {"300 K": 6.5, "600 K": 23, "900 K": 46}, "doping_at_that_power_factor_per_cm3": {"300 K": 6e+20, "600 K": 9e+20, "900 K": 1e+21}, "seebeck_coefficient_at_that_power_factor_microvolt_per_K": {"300 K": 56, "600 K": 86, "900 K": 114}, "with_a_coefficient_of_at_least_100_microvolt_per_K": {"highest_power_factor_over_relaxation_time_1e10_W_per_m_K2_s": {"300 K": 6.1, "600 K": 23}, "doping_at_that_power_factor_per_cm3": {"300 K": 1e+20, "600 K": 6e+20}, "seebeck_coefficient_at_that_power_factor_microvolt_per_K": {"300 K": 106, "600 K": 101}}, "gap_of_these_bands_eV": 1.46}, "ground_state": {"method": "r²SCAN+rVV10", "program": "dft", "energy_above_hull_meV_per_atom": 0, "magnetic_order": "none"}, "notes_on_the_results": {"notes": ["The bands are r²SCAN's, corrected by a fit to HSE06's own levels at 58 k-points. Near the edges the fit misses a point that is left out of it by about 4 meV, on average.", "The bands have a gap of 1.46 eV, against a gap of 1.14 eV in r²SCAN with spin–orbit coupling.", "Within 0.3 eV of their top, the valence bands have maxima at Γ (one valley), at Γ (one valley, 0.04 eV lower) and at Γ (one valley, 0.18 eV lower).", "The undoped values hang on the gap, and the coefficient above all on the assumption that electrons and holes have the same relaxation time. At 900 K they hold only for a perfect crystal, since a real one's defects can outnumber so few carriers. At 900 K the coefficient can be tens of μV/K off, since the sums count no state over 18 kT from the Fermi level. At 300 and 600 K the gap is too wide for the sums to give them.", "The highest power factor is sought among the dopings of 10¹⁷ to 10²¹ per cm³ that give the coefficient the carriers' own sign, and leave the Fermi level within 0.5 eV of the gap. At 900 K it is still rising at one of those limits. At 300 and 600 K its coefficient is under 100 μV/K in size, so the carriers' own conduction of heat would leave a poor thermoelectric."], "on_the_method": {"known_error": "In our only tests with gaps over 1 eV in r²SCAN, on three oxides and TiCoSb, whose gaps reach 2.2 eV, it fell short of all 14 measured coefficients, typically by a third."}}, "run_times": {"this_property": ["r²SCAN single point, 2 runs (4 atoms): 5 s (144 k-points) and 6 s (486 k-points) on 4 vCPUs (AMD EPYC).", "r²SCAN single point with band energies, 2 runs (4 atoms, 144 k-points): 8 s (bands at 64 k-points) and 9 s (bands at 3 k-points) on 4 vCPUs.", "r²SCAN+SOC single point with band energies, 5 runs (4 atoms, 144 k-points): from 23 s (bands at 13 k-points) to 42 s (bands at 40 k-points) on 4 vCPUs (Intel Xeon), summing to 2.6 min.", "Gaussian-process model of a hybrid's correction to the bands, 3 runs: 1 to 2 s each on 4 vCPUs (AMD EPYC), summing to 5 s.", "HSE06+SOC single point with band energies, 2 runs (4 atoms, 75 k-points, light settings): 40 s (bands at 20 k-points) and 48 s (bands at 28 k-points) on 16 vCPUs (AMD EPYC).", "BoltzTraP2, band interpolation and Boltzmann transport (4 atoms, 14 bands, 87 irreducible k-points): 26 s on 4 vCPUs (AMD EPYC).", "BoltzTraP2, band interpolation and search for valleys (4 atoms, 14 bands, 87 irreducible k-points): 14 s on 4 vCPUs (AMD EPYC).", "Together these used 39 vCPU-minutes."]}}